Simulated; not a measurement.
{"formula": "Ba8Ag2Ga", "space_group": "C2/m", "property": "a calculation that gave no result", "of": {"calculation": "a calculation of field gradients", "settings": {"element": "Ga", "spin_orbit": false}}, "method": {"name": "a calculation of field gradients, for the crystal as relaxed in r²SCAN", "program": "dft"}, "notes": ["The remaining notes are on the crystal's structure and ground state.", "r²SCAN can give a metal moments that are too large, or that the real one lacks, and can choose the wrong order."], "caution": "The crystal's structure or ground state is in some doubt; see the notes after the results.", "structure": {"cell": {"a": 21.416, "b": 5.887, "c": 8.167, "beta": 104.58}, "sites": [["Ba", "4i", 0.0893, 0, 0.4277], ["Ba", "4i", 0.166, 0, 0.9673], ["Ba", "4i", 0.2904, 0, 0.6658], ["Ba", "4i", 0.4621, 0, 0.1886], ["Ag", "4i", 0.3084, 0, 0.2727], ["Ga", "2a", 0, 0, 0]], "relaxed_in": "r²SCAN", "starting_structure": "a calculated one from the Alexandria database"}, "ground_state": {"method": "r²SCAN", "program": "dft", "energy_above_hull_meV_per_atom": 44, "magnetic_order": "ferrimagnetic"}, "notes_on_the_results": {"notes": ["The electrons settled in another state when they were calculated again.", "The remaining notes are on the crystal's structure and ground state.", "In its magnetic order, a distortion shifts atoms by up to 0.02 Å, which is averaged out in the structure that is given."]}, "run_times": {"this_calculation": ["r²SCAN single point with electric field gradients, with its SCF unconverged, 2 runs (22 atoms, spin-polarised): 13 min (120 k-points) and 20 min (225 k-points) on 16 vCPUs (AMD EPYC).", "r²SCAN single point with electric field gradients (22 atoms, 120 k-points, spin-polarised): 32 min on 32 vCPUs (AMD EPYC).", "r²SCAN single point with electric field gradients (22 atoms, 120 k-points, spin-polarised): 13 min on 16 vCPUs (AMD EPYC).", "Together these used 29 vCPU-hours."]}}